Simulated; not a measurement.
{"formula": "Bi4As2S3", "space_group": "P-3m1", "property": "phonon spectrum", "method": {"name": "harmonic phonons by finite displacements in r²SCAN+rVV10", "program": "Our DFT code for the forces and phonopy 4.13 for the interpolation, with our own scripts for the force constants and sums", "known_error": "In our tests of r²SCAN, 11 of 136 crystals with a measured structure had an imaginary mode, and in 7 crystals whose lowest mode was at 20i to 73i cm⁻¹, VASP's lay within 9 cm⁻¹ of it."}, "notes": ["The LO–TO splitting is from Born charges and ε∞ found by perturbation theory in our DFT code with r²SCAN.", "The zone's boundary is listed only where a wave doubles the cell.", "A negative frequency is an imaginary one.", "The vibrations are calculated without spin–orbit coupling, which can shift them with such heavy atoms.", "The remaining notes are on the crystal's structure and ground state.", "Without spin–orbit coupling, the gap in r²SCAN+rVV10 of a compound of Pb, Bi or Po can be far wider than the real one, as it is in PbTe and Bi₂Te₃.", "With spin–orbit coupling a gap in r²SCAN+rVV10 is usually too narrow, so it needn't be nearer the real one than the gap without."], "caution": "Some of these results are doubtful; see the notes after them.", "structure": {"cell": {"a": 4.109, "c": 16.239}, "sites": [["Bi", "2c", 0, 0, 0.3339], ["Bi", "2d", "1/3", "2/3", 0.1126], ["As", "2d", "1/3", "2/3", 0.7887], ["S", "1a", 0, 0, 0], ["S", "2d", "1/3", "2/3", 0.4179]], "relaxed_in": "r²SCAN+rVV10", "starting_structure": "a calculated one from the Alexandria database"}, "values": {"has_imaginary_modes": null, "highest_frequency_cm-1": 245, "optical_frequencies_at_gamma_cm-1": [-9, -9, 18, 18, 48, 55, 55, 60, 60, 78, 100, 125, 125, 164, 172, 172, 186, 191, 191, 202, 202, 213, 242, 245], "frequencies_at_zone_boundary_cm-1": {"A": [3, 3, 16, 16, 19, 30, 30, 40, 55, 55, 69, 69, 83, 99, 118, 118, 172, 172, 181, 186, 191, 191, 202, 202, 231, 240, 245], "L": [34, 36, 40, 46, 59, 61, 63, 63, 67, 79, 96, 101, 108, 110, 127, 132, 146, 155, 162, 176, 180, 187, 192, 194, 208, 219, 228], "M": [35, 35, 40, 46, 60, 61, 63, 64, 68, 78, 96, 106, 108, 110, 118, 132, 149, 161, 162, 174, 175, 189, 192, 196, 208, 218, 230]}, "dispersion_cm-1": {"(ζ, 0, 0)": {"ζ = 0": [-9, 0, 0, 0, 18, 18, 48, 49, 55, 55, 60, 78, 100, 125, 125, 162, 164, 172, 176, 186, 191, 202, 202, 213, 228, 242, 245], "ζ = 1/4": [30, 33, 37, 38, 50, 50, 56, 63, 65, 76, 82, 91, 94, 108, 124, 127, 140, 155, 166, 179, 183, 191, 194, 208, 222, 226, 234], "ζ = 1/2": [35, 35, 40, 46, 60, 61, 63, 64, 68, 78, 96, 106, 108, 110, 118, 132, 149, 161, 162, 174, 175, 189, 192, 196, 208, 218, 230]}, "(ζ, ζ, 0)": {"ζ = 0": [-9, 0, 0, 0, 18, 18, 48, 49, 55, 55, 60, 78, 100, 125, 125, 162, 164, 172, 176, 186, 191, 202, 202, 213, 228, 242, 245], "ζ = 1/3*": [50, 50, 50, 55, 57, 57, 67, 81, 81, 89, 89, 91, 116, 122, 122, 139, 139, 142, 170, 180, 180, 194, 194, 205, 213, 213, 216], "ζ = 1/2": [35, 35, 40, 46, 60, 61, 63, 64, 68, 78, 96, 106, 108, 110, 118, 132, 149, 161, 162, 174, 175, 189, 192, 196, 208, 218, 230]}, "(0, 0, ζ)": {"ζ = 0": [-9, -9, 0, 0, 0, 18, 18, 48, 55, 55, 60, 60, 80, 100, 125, 125, 172, 172, 181, 186, 191, 191, 202, 202, 230, 242, 245], "ζ = 1/4*": [-1, -1, 12, 16, 16, 22, 22, 44, 55, 55, 64, 64, 81, 99, 122, 122, 172, 172, 181, 186, 191, 191, 202, 202, 230, 241, 245], "ζ = 1/2": [3, 3, 16, 16, 19, 30, 30, 40, 55, 55, 69, 69, 83, 99, 118, 118, 172, 172, 181, 186, 191, 191, 202, 202, 231, 240, 245]}}, "density_of_states": {"bin_width_cm-1": 20, "percent_of_modes": [1, 6, 18, 11, 9, 7, 8, 7, 9, 10, 9, 5, 0], "percent_imaginary": "<0.1"}, "mean_frequency_cm-1": null, "zero_point_energy_meV_per_atom": null, "vibrational_entropy_J_per_K_mol_atoms": null, "isochoric_heat_capacity_J_per_K_mol_atoms": null}, "ground_state": {"method": "r²SCAN+rVV10", "program": "our DFT code", "energy_above_hull_meV_per_atom": 60, "magnetic_order": "none"}, "notes_on_the_results": {"notes": ["The force constants are from frozen waves at 8 distinct wavevectors, on a superlattice that is at least 16 Å across. One more wave was calculated, where the interpolation was imaginary.", "It isn't settled whether any mode is imaginary. The lowest calculated mode is 9i cm⁻¹ at Γ. That mode's stiffness is within the calculation's noise of zero. It has 40% of its kinetic energy on Bi, 33% on As and 26% on S, and moves the atoms mostly perpendicular to c. S moves furthest.", "The optical frequencies at Γ are without the shift of the longitudinal modes, which takes none above the highest.", "The sums over the modes don't count as values, since they need every mode to be real, which is in doubt. With every imaginary mode taken as a real one of the same size, the sums over the zone give a mean frequency of 121 cm⁻¹, a zero-point energy of 22.5 meV per atom, and at 298 K an entropy of 42.9 and a heat capacity of 24.1 J/(K·mol of atoms).", "The dispersion's lines are in the reciprocal axes of the conventional cell, and run from Γ up to the wave that doubles the primitive cell. A point with * is interpolated, which is least sure for the lowest branches, and can make a real mode imaginary. At ζ = 0 the longitudinal modes have their shift for that direction. Here the interpolation may well make the lowest modes too soft.", "The remaining notes are on the crystal's structure and ground state.", "The crystal's relaxation moved far from the starting structure.", "Spin–orbit coupling takes the ground state's density of states at the Fermi level from 0.00 to 0.03 per eV per atom."]}, "run_times": {"this_property": ["Our DFT code, r²SCAN+rVV10 single point (9 atoms, 288 k-points): 16 s on 4 vCPUs (AMD EPYC).", "Our DFT code, r²SCAN+rVV10 single point, 19 runs: from 11 s (9 atoms, 800 k-points) to 15 min (72 atoms, 100 k-points) on 16 vCPUs (AMD EPYC), summing to 49 min.", "Our DFT code, r²SCAN+rVV10 single point, 2 runs (72 atoms, 100 k-points): 8.3 min each on 32 vCPUs (AMD EPYC).", "Our DFT code, r²SCAN+rVV10 single point, 52 runs: from 32 s (18 atoms, 144 k-points) to 2.7 min (36 atoms, 72 k-points) on 16 vCPUs (AMD EPYC), summing to 82 min.", "Our DFT code, r²SCAN DFPT permittivity and Born charges with their ground state (9 atoms, 144 k-points, 972-point k-mesh for the density and further k-points of its own for the field's response): 2.9 min on 16 vCPUs (AMD EPYC).", "phonopy, phonon spectrum and thermal properties from given force constants (9 atoms): 2 s on 4 vCPUs (AMD EPYC).", "phonopy, phonon density of states from given force constants (9 atoms): 2 s on 4 vCPUs (AMD EPYC).", "phonopy, phonon dispersion from given force constants (9 atoms): 2 s on 4 vCPUs (AMD EPYC).", "Together these used 45 vCPU-hours."]}}